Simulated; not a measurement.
{"formula": "Gd3(BO3)S3", "space_group": "P-1", "property": "band gap", "method": {"name": "HSE06, without phonons or spin–orbit coupling", "program": "dft", "known_error": "In our tests on 150 semiconductors to which it gave 1 to 4 eV, HSE06 missed the measured gap by 0.3 eV on average, and was up to about 1 eV too narrow in ionic ones."}, "notes": ["HSE06 with spin–orbit coupling isn't set up here for magnets.", "Coordinates of k are in the reciprocal axes of the conventional cell.", "The remaining notes are on the crystal's structure and ground state.", "r²SCAN can choose the wrong magnetic order, or give one to a crystal that really has none."], "caution": "The crystal's structure or ground state is in some doubt; see the notes after the results.", "values": {"band_gap_eV": 2.41, "gap_type": "indirect, but nearly direct", "valence_top_at": "Γ", "conduction_bottom_at": "zone-boundary point k = (0, 0, 0.5)", "least_direct_gap_eV": 2.43, "least_direct_gap_at": "Γ", "band_gap_with_spin_orbit_eV": null}, "structure": {"cell": {"a": 3.983, "b": 7.609, "c": 11.186, "alpha": 91.25, "beta": 91.24, "gamma": 90.49}, "sites": [["Gd", "2i", 0.2262, 0.2379, 0.006], ["Gd", "2i", 0.2294, 0.6298, 0.6771], ["Gd", "2i", 0.2639, 0.1397, 0.6477], ["B", "2i", 0.3912, 0.5602, 0.1478], ["O", "2i", 0.2654, 0.6297, 0.0442], ["O", "2i", 0.2776, 0.4014, 0.1882], ["O", "2i", 0.3216, 0.3638, 0.802], ["S", "2i", 0.2367, 0.6264, 0.4176], ["S", "2i", 0.252, 0.9413, 0.8602], ["S", "2i", 0.2533, 0.1158, 0.395]], "relaxed_in": "r²SCAN", "starting_structure": "a measured one from the Crystallography Open Database"}, "ground_state": {"method": "r²SCAN", "program": "dft", "energy_above_hull_meV_per_atom": 0, "band_gap_eV": 1.84, "magnetic_order": "antiferromagnetic", "kind_of_order_is_decided_in_this_method": false}, "notes_on_the_results": {"notes": ["At their nearest, the two edges' k-points lie 0.28 Å⁻¹ apart.", "The remaining notes are on the crystal's structure and ground state.", "The magnetic order is undecided, since the lowest states are too close to rank with confidence.", "The gap depends on the order: in r²SCAN and on the same k-points, another state, with a net moment of 7.0 μB per formula unit, has a gap that is 0.21 eV narrower."]}, "run_times": {"this_property": ["HSE06 single point with band energies (20 atoms, 24 k-points, bands at 3 k-points, spin-polarised): 2.2 min on 16 vCPUs (AMD EPYC)."]}}